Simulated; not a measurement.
{"formula": "KNiAsCl6", "space_group": "P312", "property": "electric field gradients and quadrupole couplings", "method": {"name": "r²SCAN+U+rVV10 (U = 2.4 eV on Ni)", "program": "our DFT code", "known_error": "In our tests on 74 crystals, none a known magnet or with a U, 83 quadrupole couplings lay typically 10% from the measured ones, but small ones can be far off, and in four salts with nearly degenerate d orbitals Fe's Mössbauer splittings were mostly 1.6 to 3 times too large."}, "notes": ["The gradients are for atoms at rest. Vzz is the tensor's principal value of largest size. A coupling is the size of eQVzz/h, for the isotope's tabulated quadrupole moment Q (Stone, IAEA, INDC(NDS)-0833, 2021).", "The gradient at Ni is less sure than the known error says. In our repeats of gradients over 0.3 × 10²¹ V/m² that passed our other checks, our DFT code's and VASP's sizes differed by over a quarter at 17 of 48 sites of Ni and 12 of 44 of Ir, against 4% of all others.", "The gradients are those of the magnetic state, whose order, uneven filling of the orbitals or slight distortion can give a site a gradient or an asymmetry that the structure's symmetry forbids. Where it makes a site's atoms differ, the largest is given. An NQR line leaves out the hyperfine field of that order, which would split it.", "The remaining notes are on the crystal's structure and ground state.", "In our tests on five chlorides and bromides, the gap in r²SCAN with a U was up to 1.5 eV too narrow.", "r²SCAN+U+rVV10 can choose the wrong magnetic order, or give one to a crystal that really has none."], "caution": "Some of these results are doubtful; see the notes after them.", "structure": {"cell": {"a": 6.345, "c": 6.815}, "sites": [["K", "1a", 0, 0, 0], ["Ni", "1d", "1/3", "2/3", 0.5], ["As", "1f", "2/3", "1/3", 0.5], ["Cl", "6l", 0.0106, 0.3722, 0.7058]], "relaxed_in": "r²SCAN+U+rVV10 (U = 2.4 eV on Ni)", "starting_structure": "a calculated one from the Alexandria database"}, "values": {"sites": {"K": {"Vzz_1e21_V_per_m2": -1.19, "asymmetry": 0.0, "isotope": "39K", "quadrupole_coupling_size_MHz": 1.74, "highest_NQR_line_MHz": 0.868}, "Ni": {"Vzz_1e21_V_per_m2": 0.31, "asymmetry": 0.0, "isotope": "61Ni", "quadrupole_coupling_size_MHz": 1.23, "highest_NQR_line_MHz": 0.615}, "As": {"Vzz_1e21_V_per_m2": 0.29, "asymmetry": 0.0, "isotope": "75As", "quadrupole_coupling_size_MHz": 2.17, "highest_NQR_line_MHz": 1.09}, "Cl": {"Vzz_1e21_V_per_m2": -11.4, "asymmetry": 0.81, "Vzz_axis": "at 89° to its shortest bond (to Ni)", "isotope": "35Cl", "quadrupole_coupling_size_MHz": 22.6, "highest_NQR_line_MHz": 12.5}}}, "ground_state": {"method": "r²SCAN+U+rVV10", "program": "our DFT code", "energy_above_hull_meV_per_atom": 57, "magnetic_order": "ferromagnetic", "kind_of_order_is_decided_in_this_method": false}, "notes_on_the_results": {"notes": ["By Löwdin's projections, Cl's p orbital along the axis of Vzz holds 1.96 electrons, and the two across it 1.76 each on average. These counts move charge from anions to cations, so they compare only between sites with like neighbours, and to about 0.03 electron. In our tests an imbalance of under 0.2 electron followed the gradient poorly.", "Where the asymmetry is near 1, Vzz's sign and axis say little.", "The remaining notes are on the crystal's structure and ground state.", "The magnetic order is undecided, since the lowest states are too close to rank with confidence."]}, "run_times": {"this_property": ["Our DFT code, r²SCAN+U+rVV10 single point with electric field gradients (9 atoms, 192 k-points, spin-polarised): 63 s on 4 vCPUs (Intel Xeon).", "Our DFT code, r²SCAN+U+rVV10 single point (9 atoms, 192 k-points, spin-polarised): 76 s on 4 vCPUs (Intel Xeon).", "Together these used 9.3 vCPU-minutes."]}}